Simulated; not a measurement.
{"formula": "Ba(AsF6)2", "space_group": "P1", "property": "refractive index and optical absorption", "method": {"name": "r²SCAN+rVV10 by independent particles, moved to HSE06's gap, without excitons, local fields, phonons or spin–orbit coupling", "program": "dft", "known_error": "In our tests on 54 crystals with direct gaps over 1.2 eV, it missed the refractive index measured below the gap by 3% on average, while Abbe numbers were about a quarter too high, and absorption near the edge was often only half the measured."}, "notes": ["Local fields would lower the index and the absorption most for light polarised perpendicular to its layers. In our tests on four layered semiconductors, that index less the one within the layers was 0.2 to 0.6 too high, so a large birefringence may be half the real one, and a small one many times too small or of the wrong sign.", "The onsets rest on HSE06's gap, which is too narrow in such halides, and leave out excitons, which lower a real edge and so take back part of that error. In our tests on five, that gap lay from 1.5 eV under the measured edge of absorption to 0.3 above it.", "The remaining notes are on the crystal's structure and ground state.", "The gap of a halide in r²SCAN+rVV10 is typically 25 to 35% too narrow, by our tests."], "caution": "The crystal's structure or ground state is in some doubt; see the notes after the results.", "structure": {"cell": {"a": 4.907, "b": 5.307, "c": 9.508, "alpha": 89.7, "beta": 104.37, "gamma": 117.48}, "sites": [["Ba", "1a", 0, 0, 0], ["As", "1a", 0.2495, 0.5433, 0.7354], ["As", "1a", 0.3627, 0.6747, 0.2629], ["F", "1a", 0.0426, 0.512, 0.0935], ["F", "1a", 0.3313, 0.8524, 0.8504], ["F", "1a", 0.1953, 0.2412, 0.6461], ["F", "1a", 0.1375, 0.4071, 0.348], ["F", "1a", 0.1862, 0.8836, 0.2862], ["F", "1a", 0.6294, 0.7476, 0.7139], ["F", "1a", 0.4489, 0.4612, 0.9035], ["F", "1a", 0.562, -0.0669, 0.1511], ["F", "1a", 0.5146, 0.4653, 0.2059], ["F", "1a", 0.676, 0.8453, 0.4116], ["F", "1a", 1.0668, 0.6446, 0.5895], ["F", "1a", 0.9018, 0.3549, 0.7907]], "relaxed_in": "r²SCAN+rVV10", "starting_structure": "a guess, made by putting other elements into another crystal's structure, and relaxing or resizing it with learned potentials"}, "values": {"refractive_index_at_long_wavelengths": 1.44, "electronic_permittivity": 2.08, "refractive_index_at_589_nm": 1.45, "birefringence_at_long_wavelengths": 0.007, "birefringence_at_589_nm": 0.007, "abbe_number": 100, "onset_of_direct_absorption_at_1_per_μm_eV": 8.45, "onset_above_band_gap_eV": 0.39, "onset_of_direct_absorption_at_10_per_μm_eV": 8.85, "direct_absorption_at_589_nm_per_μm": 0, "efficiency_of_an_ideal_solar_cell_0.5_μm_thick_by_direct_absorption_percent": 0.0}, "ground_state": {"method": "r²SCAN+rVV10", "program": "dft", "energy_above_hull_meV_per_atom": 0, "magnetic_order": "none"}, "notes_on_the_results": {"notes": ["Every transition is moved up by 1.64 eV, which makes the least direct gap 8.10 eV, as in HSE06. The band gap in HSE06 is 8.06 eV, and without phonons nothing is absorbed between the two.", "The transition across r²SCAN+rVV10's least direct gap, at Γ, is weak: its Kane energy 2|p|²/m is 0.13 eV, as a mean over polarisations. That is summed over the 2 transitions within about 0.03 eV of the lowest. The first transition at that point whose mean Kane energy is 1 eV or more lies 0.44 eV higher.", "Direct absorption that is under 1 per μm, but can still matter in a thick piece, begins at the least direct gap of 8.10 eV.", "Some polarisation reaches 1 per μm at 8.32 eV, and at 8.53 eV all of them do, a spread of 0.22 eV. The first polarisation lies at 27° from b and the last at 16° from b, 39° apart.", "Up to 15 eV, the mean ε₂, smoothed by 0.1 eV, has peaks of 1.4 at 9.8 eV and 4.7 at 13.4 eV.", "The remaining notes are on the crystal's structure and ground state.", "The crystal's relaxation moved far from the starting structure."]}, "run_times": {"this_property": ["HSE06 single point with band energies (15 atoms, 24 k-points, bands at 5 k-points): 35 s on 16 vCPUs (AMD EPYC).", "r²SCAN+rVV10 single point with independent-particle optics, 2 runs (15 atoms, 96 k-points): 24 s (1 k-point for the optics, 37 empty bands) and 3.5 min (54 empty bands, k·p interpolation between the k-points) on 16 vCPUs (AMD EPYC).", "Together these used 72 vCPU-minutes."]}}